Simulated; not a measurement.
{"formula": "Al2CS", "space_group": "I-42d", "property": "point defect", "of": {"defect": "C on S's site"}, "method": {"name": "HSE06 supercell at one k-point, with the atoms held where r²SCAN left them after a search in PBEsol, and corrected for its size", "program": "VASP 6.6.1, with our DFT code for the band gap and the permittivities, and pydefect 0.10.1 for the correction", "known_error": "This sort of defect wasn't checked systematically, but donors' levels deeper than 0.1 eV were 0.3 eV from measured ones on average, and anion vacancies' 0.5 eV."}, "notes": ["Charges from +4 to −2 were calculated, in a supercell of 64 atoms whose images lie 10.0 Å apart. There, at one mean-value k-point, away from Γ, VASP relaxed 27 defect structures with PBEsol, and then, with r²SCAN, the best at each charge that the defect held. A relaxation stops, often at its first step in the second functional, once it is predicted to gain under 4 meV more in the first or 8 meV in the second, and that gain is counted. One that runs out of steps may have up to 50 meV left. The size correction (after Kumagai and Oba) uses a static permittivity of 8.9 to 10.4 by axis.", "The remaining notes are on the crystal's structure and ground state.", "The gap in r²SCAN is typically 20 to 30% too narrow, by our tests."], "caution": "Some of these results are doubtful; see the notes after them.", "values": {"host_band_gap_eV": 2.52, "stable_charges": [4, 2, -1, -2], "further_charges_may_be_stable": true, "transition_levels": [{"charges": "+4/+2", "above_valence_band_eV": 0.3, "below_conduction_band_eV": 2.23}, {"charges": "+2/-1", "above_valence_band_eV": 0.86, "below_conduction_band_eV": 1.66}, {"charges": "-1/-2", "above_valence_band_eV": 1.44, "below_conduction_band_eV": 1.08}]}, "structure": {"cell": {"a": 5.015, "c": 9.68}, "sites": [["Al", "8d", 0.1762, 0.25, 0.125], ["C", "4a", 0, 0, 0], ["S", "4b", 0, 0, 0.5]], "relaxed_in": "r²SCAN", "starting_structure": "a calculated one from the Open Quantum Materials Database"}, "ground_state": {"method": "r²SCAN", "program": "our DFT code", "energy_above_hull_meV_per_atom": 0, "magnetic_order": "none"}, "notes_on_the_results": {"notes": ["VASP then ran HSE06 on eight of the defect's structures and on the perfect cell, with the atoms held. Those are the states that were stable in r²SCAN or might become so, and the hybrid hasn't tested any other charge. The valence-band top is the perfect cell's highest level, moved by r²SCAN's step from its k-point to the true top, and the gap of 2.5 eV is HSE06's by our DFT code.", "As the Fermi level rises through the gap, the defect's charge goes from +4 to +2, then −1, then −2. (+4/+2) lies 0.30 eV above the valence-band top and 2.23 eV below the conduction-band bottom. It takes more than one electron at once, but there the charge +3 lies 0.04 eV higher, so near that a negative U isn't shown. (+2/−1) lies 0.86 eV above the valence-band top and 1.66 eV below the conduction-band bottom. It takes more than one electron at once (negative U), and there the charge +1 lies 0.98 eV higher and 0 lies 0.36 eV higher. (−1/−2) lies 1.44 eV above the valence-band top and 1.08 eV below the conduction-band bottom.", "Counting from the valence-band top, the study from r²SCAN's energies, in the same gap, has (+4/+3) at 0.32 eV; (+3/+2) at 0.36 eV; (+2/−1) at 0.84 eV; (−1/−2) at 1.61 eV.", "At a charge of −2, it has 4 Al at 2.01 Å, where S had 4 Al at 2.38 Å. At a charge of −1, with one unpaired electron and 61% of the atoms' spin on one C, it has 4 Al at 2.09 Å, where S had 4 Al at 2.38 Å. At a charge of +2, it has 1 C at 1.28 Å and 1 Al at 1.95 Å, where S had 4 Al at 2.38 Å (of which 3 Al are now 3.59 to 4.76 Å away), and lies 2.7 Å off the site, and one Al atom has moved 1.0 Å towards the defect's site. At a charge of +4, it has 1 C at 1.27 Å and 1 Al at 1.96 Å, where S had 4 Al at 2.38 Å (of which 3 Al are now 3.51 to 5.15 Å away), and lies 2.7 Å off the site.", "At a charge of +3, HSE06 leaves a force of 1.7 eV/Å, net of any in the perfect cell, on an atom of a localised state that misses being stable by 0.04 eV, so that state might gain up to some tenths of an eV by relaxing.", "That near the valence-band top, and at so high a charge, (+4/+2) may not lie in the gap at all, given the error of the correction for the cell's size.", "No charge more positive than +4 was calculated, though it may reach one, so a level may be missing. At a charge of +2 and +4 it has moved so far that it is really an interstitial beside a vacancy. Only the nearest neighbours are listed, so longer bonds may be left out.", "HSE06 often makes so wide a gap too narrow, by a few tenths of an eV or, in the widest, by over 2 eV, so levels may lie further from one edge or both than is given, and one just inside the true gap may be missed."]}, "run_times": {"this_property": ["Our DFT code, r²SCAN single point (8 atoms, 75 k-points): 3 s on 4 vCPUs (AMD EPYC 9R45).", "Our DFT code, HSE06 single point with band energies (8 atoms, 75 k-points, bands at 2 k-points): 16 s on 16 vCPUs (Intel Xeon).", "Our DFT code, r²SCAN single point with band energies (8 atoms, 147 k-points, bands at 4 k-points): 3 s on 4 vCPUs (AMD EPYC 9R45).", "Our DFT code, r²SCAN DFPT Γ-point phonons, permittivity and Born charges with their ground state (8 atoms, 128 k-points, further k-points of its own for the field's response): 12 s on 16 vCPUs (Intel Xeon).", "pydefect, finite-size charge corrections, 40 runs: 1 to 4 s each on 4 vCPUs, summing to 1.7 min.", "Its runs, timed or not, include those on the perfect crystal, and the semilocal search for the defect's structures."]}}